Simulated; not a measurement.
{"formula": "NbSeCl", "space_group": "R3m", "property": "refractive index and optical absorption", "method": {"name": "r²SCAN+rVV10 by independent particles, moved to HSE06's gap, without excitons, local fields, phonons or spin–orbit coupling", "program": "dft", "known_error": "In our tests on 54 crystals with direct gaps over 1.2 eV, it missed the refractive index measured below the gap by 3% on average, while Abbe numbers were about a quarter too high, and absorption near the edge was often only half the measured."}, "notes": ["Local fields would lower the index and the absorption most for light polarised perpendicular to its layers. In our tests on four layered semiconductors, that index less the one within the layers was 0.2 to 0.6 too high, so a large birefringence may be half the real one, and a small one many times too small or of the wrong sign.", "The onsets share the error of HSE06's gap. We have no test on such crystals, and in our tests on other compounds of early transition metals HSE06 was usually wider than the measured gap, mostly an edge of absorption, by 0.4 to 1.0 eV.", "Coordinates of k are in the reciprocal axes of the conventional cell."], "caution": "Some of these results are doubtful; see the notes after them.", "values": {"refractive_index_at_long_wavelengths": 3.18, "electronic_permittivity": 10.1, "refractive_index_at_589_nm": 4.07, "refractive_index_at_589_nm_by_polarisation": {"across c": 4.52, "along c": 2.97}, "birefringence_at_long_wavelengths": 0.799, "birefringence_at_589_nm": 1.556, "abbe_number": null, "onset_of_direct_absorption_at_1_per_μm_eV": 1.96, "onset_above_band_gap_eV": 0.48, "onset_of_direct_absorption_at_10_per_μm_eV": 2.25, "direct_absorption_at_589_nm_per_μm": 5.1, "efficiency_of_an_ideal_solar_cell_0.5_μm_thick_by_direct_absorption_percent": 16.5}, "structure": {"cell": {"a": 3.338, "c": 19.536}, "sites": [["Nb", "3a", 0, 0, 0], ["Se", "3a", 0, 0, 0.2465], ["Cl", "3a", 0, 0, 0.4177]], "relaxed_in": "r²SCAN+rVV10", "starting_structure": "a calculated one from the Alexandria database"}, "ground_state": {"method": "r²SCAN+rVV10", "program": "dft", "energy_above_hull_meV_per_atom": 21, "magnetic_order": "none"}, "notes_on_the_results": {"notes": ["Every transition is moved up by 0.55 eV, which makes the least direct gap 1.95 eV, as in HSE06. The band gap in HSE06 is 1.48 eV, and without phonons nothing is absorbed between the two.", "The transition across r²SCAN+rVV10's least direct gap, at the zone-boundary point k = (0, 0, 1.5), is weak: its Kane energy 2|p|²/m is 0.75 eV, as a mean over polarisations (1.1 across c and 0.00 along c). That is summed over the 2 transitions within about 0.03 eV of the lowest. The first transition at that point whose mean Kane energy is 1 eV or more lies 1.55 eV higher.", "Some polarisation reaches 1 per μm at 1.95 eV, and at 2.09 eV all of them do, a spread of 0.14 eV. By axis, it is first reached at 1.95 eV across c and 2.09 eV along c.", "Up to 9 eV, the mean ε₂, smoothed by 0.1 eV, has peaks of 14 at 2.9 eV, 8.9 at 5.3 eV and 9.9 at 6.1 eV.", "Light of 589 nm lies above the direct gap, so the index there is the real part of a complex one, which we haven't tested and which can change fast with the wavelength. The mean index rises by 0.7544 from 656 to 486 nm, for an Abbe number of 4.1, which doesn't count, since the crystal absorbs at or near those wavelengths.", "Sunlight (AM1.5G) offers 29.6 mA/cm² above the band gap of 1.48 eV, of which a film 500 nm thick on a mirror, with no reflection at its front, absorbs 15.4 by direct transitions. With only the radiative loss of a perfect absorber with that gap, a film's efficiency would be 16.5%. With so indirect a gap a real film also absorbs with a phonon's help, as silicon does, and could be far more efficient.", "The remaining notes are on the crystal's structure and ground state.", "The crystal's relaxation began in space group Cm with 3 atoms in the primitive cell, and ended within 0.03 Å of the higher symmetry of space group R3m.", "At its size, the gap in r²SCAN+rVV10 is typically 20 to 40% too narrow, by our tests, and can be under half the real one."]}, "run_times": {"this_property": ["HSE06 single point with band energies (3 atoms, 256 k-points, bands at 5 k-points): 21 s on 16 vCPUs (Intel Xeon).", "r²SCAN+rVV10 single point with independent-particle optics (3 atoms, 288 k-points, 144-point k-mesh for the optics, 36 bands, k·p interpolation between the k-points): 26 s on 4 vCPUs (Intel Xeon).", "r²SCAN+rVV10 single point with independent-particle optics (3 atoms, 288 k-points, 1 k-point for the optics, 11 empty bands): 25 s on 4 vCPUs (Intel Xeon).", "Together these used 9.0 vCPU-minutes."]}}